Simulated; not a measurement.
{"formula": "CaIn2O4", "space_group": "Pnma", "property": "orbital make-up of the electronic states", "method": {"name": "r²SCAN, with Löwdin's projections of the states", "program": "our DFT code", "known_error": "In our tests on 61 crystals, our DFT code and VASP agreed within 0.05 eV on a centre and 1 point on a share nine times in ten, but another choice of orbitals often changes a share by 10 to 60% of itself, and typically moves a centre by 0.1 eV, or by 0.3 for an early metal's d and 0.7 for a metal's p."}, "notes": ["Our DFT code projects the states on free atoms' orbitals, made orthogonal by Löwdin's method, and our own script averages over energy, so counts and shares are approximate.", "A shell's centre is the mean energy of the middle 80% of its filled states, over all its element's atoms, and its marks are the means around their 10% and 90% points. Its count includes its share of the bonds, so a formally empty shell has one too.", "What a shell has below the lowest energy that is counted, as in the 2s bands of N, O and F, is left out, so its count can be short.", "Energies are from the valence-band top, and states are counted down to −12 eV, or −17 for In 5s. A shell may have gaps between its marks, so its centre is a mean and needn't be a level. Weight in a distant band can pull a mark far out, and the centre too.", "The shares of the highest filled and the lowest empty state are means over any states that are degenerate with them. Those within 0.3 eV can differ, since a flatter band nearby can outweigh that state.", "The empty d shell of Ca is projected on for the shares, and not for the counts.", "The d shell of Ca is wide enough to take in part of the neighbours' states, so its weight in the filled states can be too high.", "These states are calculated without spin–orbit coupling, which would split In 5p.", "The remaining notes are on the crystal's structure and ground state.", "The gap in r²SCAN is typically 20 to 30% too narrow, by our tests."], "caution": "Some of these results are doubtful; see the notes after them.", "structure": {"cell": {"a": 9.659, "b": 3.22, "c": 11.322}, "sites": [["Ca", "4c", 0.2446, 0.25, 0.1522], ["In", "4c", 0.0692, 0.25, 0.3867], ["In", "4c", 0.0837, 0.25, 0.8943], ["O", "4c", 0.0874, 0.25, 0.5747], ["O", "4c", 0.2935, 0.25, 0.8226], ["O", "4c", 0.3742, 0.25, 0.5267], ["O", "4c", 0.4738, 0.25, 0.2827]], "relaxed_in": "r²SCAN", "starting_structure": "a calculated one from the Open Quantum Materials Database"}, "values": {"filled_shells": {"In 5s": {"electrons_per_atom": 0.6, "centre_eV": -4.47, "lower_mark_eV": -5.0, "upper_mark_eV": -3.2}, "In 5p": {"electrons_per_atom": 0.7, "centre_eV": -2.71, "lower_mark_eV": -4.1, "upper_mark_eV": -1.3}, "O 2p": {"electrons_per_atom": 5.1, "centre_eV": -1.72, "lower_mark_eV": -4.1, "upper_mark_eV": -0.3}}, "shares_within_0.3_eV_of_the_valence_band_top_percent": {"O 2p": 94, "Ca 3d": 1, "In 5p": 1, "the rest": 4}, "shares_within_0.3_eV_of_the_conduction_band_bottom_percent": {"In 5s": 35, "O 2p": 13, "In 5p": 2, "Ca 3d": 1, "the rest": 49}, "shares_of_the_highest_filled_state_percent": {"O 2p": 93, "In 5p": 1, "the rest": 6}, "shares_of_the_lowest_empty_state_percent": {"In 5s": 36, "O 2p": 9, "In 5p": 1, "the rest": 54}}, "ground_state": {"method": "r²SCAN", "program": "our DFT code", "energy_above_hull_meV_per_atom": 0, "magnetic_order": "none"}, "notes_on_the_results": {"notes": ["The rest of the states lies in shells that aren't named, such as most elements' outer s, or in no orbital, as between the atoms. At the conduction-band bottom it is so large that the named shells are a poor description. Most metals' empty p shells aren't projected on, so their neighbours' counts and shares take in part of that weight."]}, "run_times": {"this_property": ["Our DFT code, r²SCAN single point with density of states, 2 runs (28 atoms, 72 k-points, 510-point k-mesh for the density of states): 39 to 44 s each on 16 vCPUs (AMD EPYC).", "Of these, the runs added for the analysis of the shells (methods run: r²SCAN) used 12 vCPU-minutes.", "Of these, the runs added for the analysis of the band edges (methods run: r²SCAN) used 10 vCPU-minutes.", "A calculation may also rest on runs that weren't added for it."]}}